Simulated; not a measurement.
{"formula": "C28H26N4NiS4", "space_group": "P-1", "property": "relaxed structure and formation energy", "method": {"name": "r²SCAN+rVV10", "program": "dft", "known_error": "On molecular and organic crystals with hydrogen in our tests, none with a Hubbard U, it put 14 formation energies 0.1 eV per atom below their measured enthalpies, and made volumes 5% too small, on average. Its competing phases and elements may have used any of our builds. Put on one zero, their energies agreed within 0.13 meV per atom in nine of ten, but about one magnetic run in fifty ended in another state."}, "notes": ["The hull is built from a list of measured and predicted phases of these elements, in the same method. Most of those were relaxed by a learned potential and then loosely by DFT, which in a few left the potential's cell as it was.", "In our tests the cohesive energies of 22 transition metals missed by 0.4 eV per atom on average, and a compound carries its elements' errors in proportion.", "The formation energy leaves out zero-point energy, which matters with so much hydrogen.", "The cohesive energy is relative to free atoms, and not to free molecules.", "An organic compound can lie far above the hull and still keep, since its bonds change only over high barriers.", "The groups are judged by their atoms' distances, and leave out bonds to metals.", "A label such as N1 counts that element's sites, in the structure's order.", "Our list of phases has no other structure of this formula, so none was compared."], "caution": "Some of these results are doubtful; see the notes after them.", "values": {"formation_energy_eV_per_atom": -0.009, "energy_above_hull_meV_per_atom": 195, "cohesive_energy_eV_per_atom": 4.98, "band_gap_eV": 1.87, "gap_is_direct": false, "least_direct_gap_eV": 1.92, "density_g_per_cm3": 1.57, "volume_Å3_per_atom": 10.16, "magnetic_order": "none", "covalent_groups_of_non_metals_per_formula_unit": {"C14H13N2S2": 2}, "dimensions_of_bonding": 0, "is_polar": false, "nearest_neighbours_Å": {"H–C": 1.08, "N–C": 1.32, "C–C": 1.39, "C–S": 1.72, "Ni–S": 2.19}, "neighbours": {"N1": "3 C (1 at 1.32 and 2 at 1.47 Å)", "N2": "2 C at 1.33 Å (117° apart)", "H1, H2, H3, H4, H5, H6, H7, H8, H9, H10, H11, H12 and H13": "1 C at 1.08 to 1.10 Å", "Ni": "4 S at 2.19 Å [NiS₄ square, angles 80 to 100°]", "C1, C2, C5, C6, C7, C8 and C11": "1 H at 1.08 to 1.09 Å and 2 C at 1.39 Å (C–C–C 118 to 121°)", "C3 and C12": "1 H at 1.09 Å, 1 N at 1.33 Å and 1 C at 1.39 Å (N–C–C 123 to 124°)", "C4": "1 N at 1.32 Å and 2 S at 1.72 Å", "C9 and C14": "3 C at 1.39 to 1.50 Å", "C10 and C13": "2 H at 1.09 to 1.10 Å (108° apart), 1 N at 1.47 Å and 1 C at 1.50 Å (N–C–C 111 to 115°)", "S1 and S2": "1 C at 1.72 Å and 1 Ni at 2.19 Å (C–S–Ni 86°)"}, "lowest_mixture_of_other_formulas": [{"formula": "C", "share_of_atoms": 0.405}, {"formula": "(NH4)2S", "space_group": "Fm-3m", "share_of_atoms": 0.349, "formation_energy_eV_per_atom": -0.377, "structure_is_from": "OQMD"}, {"formula": "CH4", "space_group": "I-43m", "share_of_atoms": 0.198, "formation_energy_eV_per_atom": -0.258, "structure_is_from": "the Materials Project"}, {"formula": "NiS2", "space_group": "Pa-3", "share_of_atoms": 0.048, "formation_energy_eV_per_atom": -0.46, "structure_is_from": "the Materials Project"}], "energy_above_that_mixture_meV_per_atom": 195}, "structure": {"cell": {"a": 6.297, "b": 9.748, "c": 11.407, "alpha": 74.2, "beta": 81.11, "gamma": 72.31}, "sites": [["N", "2i", 0.4118, 0.1509, 0.1343], ["N", "2i", 0.4464, 0.2302, 0.5246], ["H", "2i", 0.0559, 0.1534, 0.3341], ["H", "2i", 0.0998, 0.7369, 0.4849], ["H", "2i", 0.1658, 0.3097, 0.6314], ["H", "2i", 0.141, 0.6426, 0.2587], ["H", "2i", 0.1531, 0.4741, 0.129], ["H", "2i", 0.1378, 0.6939, 0.853], ["H", "2i", 0.15, 0.527, 0.7204], ["H", "2i", 0.3164, 0.785, 0.9704], ["H", "2i", 0.2941, 0.8547, 0.5924], ["H", "2i", 0.3188, 0.9387, 0.7589], ["H", "2i", 0.4174, 0.3228, 0.9794], ["H", "2i", 0.4831, 0.9587, 0.2727], ["H", "2i", 0.4867, 0.6401, 0.3378], ["Ni", "1a", 0, 0, 0], ["C", "2i", 0.0781, 0.2362, 0.4878], ["C", "2i", 0.1645, 0.1753, 0.3878], ["C", "2i", 0.2259, 0.2619, 0.5527], ["C", "2i", 0.2712, 0.1043, 0.09], ["C", "2i", 0.2989, 0.567, 0.2364], ["C", "2i", 0.3056, 0.473, 0.1632], ["C", "2i", 0.2959, 0.6206, 0.8271], ["C", "2i", 0.3032, 0.5264, 0.7531], ["C", "2i", 0.3938, 0.142, 0.3565], ["C", "2i", 0.502, 0.0707, 0.2526], ["C", "2i", 0.4939, 0.5669, 0.2799], ["C", "2i", 0.5259, 0.1715, 0.4287], ["C", "2i", 0.4886, 0.7316, 0.9399], ["C", "2i", 0.5082, 0.3768, 0.1324], ["S", "2i", 0.1546, 0.9639, 0.1687], ["S", "2i", 0.1769, 0.1724, 0.9463]], "relaxed_in": "r²SCAN+rVV10", "before_relaxation": {"source": "a measured one from the Crystallography Open Database", "space_group": "P-1", "cell": {"a": 6.446, "b": 10.11, "c": 11.407, "alpha": 76, "beta": 80.63, "gamma": 73.41}, "sites": [["N", "2i", 0.398, 0.1405, 0.1449], ["N", "2i", 0.4039, 0.2498, 0.5251], ["H", "2i", 0.0526, 0.1521, 0.3554], ["H", "2i", 0.099, 0.7241, 0.4925], ["H", "2i", 0.1289, 0.3237, 0.6162], ["H", "2i", 0.1574, 0.6292, 0.2311], ["H", "2i", 0.1718, 0.4543, 0.1319], ["H", "2i", 0.1897, 0.6812, 0.8442], ["H", "2i", 0.2037, 0.5086, 0.7443], ["H", "2i", 0.343, 0.7958, 0.9498], ["H", "2i", 0.3638, 0.837, 0.5878], ["H", "2i", 0.3738, 0.9433, 0.7393], ["H", "2i", 0.4374, 0.291, 0.9972], ["H", "2i", 0.443, 0.977, 0.2862], ["H", "2i", 0.4636, 0.6462, 0.294], ["Ni", "1a", 0, 0, 0], ["C", "2i", 0.0509, 0.2493, 0.4886], ["C", "2i", 0.1413, 0.1786, 0.3973], ["C", "2i", 0.189, 0.2796, 0.5513], ["C", "2i", 0.2632, 0.0983, 0.0983], ["C", "2i", 0.2894, 0.5651, 0.2161], ["C", "2i", 0.2976, 0.4612, 0.1573], ["C", "2i", 0.3232, 0.619, 0.8281], ["C", "2i", 0.3293, 0.5165, 0.7691], ["C", "2i", 0.3633, 0.1463, 0.3667], ["C", "2i", 0.4702, 0.0698, 0.2655], ["C", "2i", 0.472, 0.5754, 0.2529], ["C", "2i", 0.4864, 0.184, 0.4325], ["C", "2i", 0.4941, 0.7505, 0.9281], ["C", "2i", 0.4976, 0.3648, 0.1352], ["S", "2i", 0.1328, 0.9687, 0.1732], ["S", "2i", 0.1845, 0.1613, 0.9544]]}}, "measured": ["Measured at an unlisted temperature: a = 6.446 Å, b = 10.110 Å, c = 11.407 Å, α = 76.00°, β = 80.63° and γ = 73.41° (Rajput et al., CrystEngComm, 2013; COD 7210100). The relaxed volume is 7.0% smaller. In the measured cell, the relaxed fractional coordinates put the farthest atom 0.53 Å from its measured place."], "notes_on_the_results": {"notes": ["DFT reaches this structure both by itself and after a learned potential has taken the relaxation's first steps. No distortion of lower symmetry was looked for, except any that an order of spins or orbitals brings, so the crystal may be unstable against one.", "Its volume ends 7% smaller than in the measured structure from which it began. The calculation leaves out thermal and zero-point expansion.", "The strongest bonds, judged by their lengths, form separate NiC₂₈N₄H₂₆S₄ groups, and the shortest contact between those is H–H at 2.13 Å. Between atoms other than H it is N–C at 3.28 Å.", "The formation energy is relative to N₂ molecules, H₂ molecules, ferromagnetic fcc Ni, graphite and orthorhombic S₈.", "No moments survive from a start with parallel spins.", "The band gap is indirect, from the zone-boundary point k = (0, 0.5, 0.5) to the zone-boundary point k = (0.5, 0, 0.5). The least direct gap lies at the zone-boundary point k = (0, 0.5, 0.5). Here k is in the reciprocal axes of the conventional cell.", "In our tests on crystals of molecules, so narrow a gap in r²SCAN+rVV10 was typically 40 to 50% narrower than HSE06's."]}, "run_times": {"relaxation_and_ground_state": ["The learned potential PET-OMat, first guess at the structure, which DFT may not use (63 atoms): 18 s on 4 vCPUs (Intel Xeon).", "r²SCAN+rVV10 single point, 2 runs (63 atoms, spin-polarised): 29 s (16 k-points) and 30 s (18 k-points) on 16 vCPUs (Intel Xeon).", "r²SCAN+rVV10 relaxation, 4 runs (63 atoms): from 16 s (24 k-points, 2 steps) to 51 s (16 k-points, 16 steps) on 16 vCPUs (Intel Xeon), summing to 2.2 min.", "r²SCAN+rVV10 single point with band energies, 2 runs (63 atoms, 24 k-points): 16 s (bands at 22 k-points) and 38 s (bands at 54 k-points) on 16 vCPUs (Intel Xeon).", "Together these used 66 vCPU-minutes."]}}